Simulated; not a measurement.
{"formula": "Na3LaY2Se6", "space_group": "C2/m", "property": "electric field gradients and quadrupole couplings", "method": {"name": "r²SCAN+rVV10", "program": "dft", "known_error": "In our tests on 74 crystals, 83 quadrupole couplings of various elements lay typically 10% from the measured ones, and within 25% four times in five, though small ones can be far off."}, "notes": ["The gradients are for atoms at rest. Vzz is the tensor's principal value of largest size. A coupling is the size of eQVzz/h, for the isotope's tabulated quadrupole moment Q (Stone, IAEA, INDC(NDS)-0833, 2021). A site's number counts its element's sites in the structure's order.", "The remaining notes are on the crystal's structure and ground state.", "The gap in r²SCAN+rVV10 is typically 20 to 30% too narrow, by our tests."], "structure": {"cell": {"a": 7.263, "b": 12.58, "c": 7.279, "beta": 109.47}, "sites": [["Na", "2a", 0, 0, 0], ["Na", "4g", 0, 0.3349, 0], ["La", "2d", 0, 0.5, 0.5], ["Y", "4h", 0, 0.1669, 0.5], ["Se", "4i", 0.2337, 0, 0.7366], ["Se", "8j", 0.2514, 0.3274, 0.7357]], "relaxed_in": "r²SCAN+rVV10", "starting_structure": "a calculated one from the Alexandria database"}, "values": {"sites": {"Na1": {"Vzz_1e21_V_per_m2": -0.37, "asymmetry": 0.15, "Vzz_axis": "towards a neighbouring Se", "isotope": "23Na", "quadrupole_coupling_size_MHz": 0.918, "highest_NQR_line_MHz": 0.461}, "Na2": {"Vzz_1e21_V_per_m2": 0.185, "asymmetry": 0.57, "Vzz_axis": "towards a neighbouring Se", "isotope": "23Na", "quadrupole_coupling_size_MHz": 0.464, "highest_NQR_line_MHz": 0.244}, "La": {"Vzz_1e21_V_per_m2": 3.73, "asymmetry": 0.12, "isotope": "139La", "quadrupole_coupling_size_MHz": 18.6, "highest_NQR_line_MHz": 3.97}, "Y": {"Vzz_1e21_V_per_m2": 0.67, "asymmetry": 0.22}, "Se1": {"Vzz_1e21_V_per_m2": -2.59, "asymmetry": 0.03}, "Se2": {"Vzz_1e21_V_per_m2": -2.49, "asymmetry": 0.21}}}, "ground_state": {"method": "r²SCAN+rVV10", "program": "dft", "energy_above_hull_meV_per_atom": 6, "magnetic_order": "none"}, "run_times": {"this_property": ["r²SCAN+rVV10 single point with electric field gradients (12 atoms, 5×5×5 k-mesh): 5 s on 16 vCPUs (AMD EPYC)."]}}